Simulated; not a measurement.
{"formula": "SrCaAg10", "space_group": "Pmmm", "property": "relaxed structure and formation energy", "method": {"name": "r²SCAN", "program": "dft", "known_error": "On alloys and other crystals with few anions or none in our tests, it missed measured formation enthalpies by 0.05 eV per atom and volumes by 1.5% on average. Its competing phases and elements may have used any of our builds. Put on one zero, their energies agreed within 0.13 meV per atom in nine of ten, but about one magnetic run in fifty ended in another state."}, "notes": ["A learned potential took the relaxation's first steps, and DFT finished it. No distortion of lower symmetry was looked for, except any that an order of spins or orbitals brings, so the crystal may be unstable against one.", "The hull is built from a list of measured and predicted phases of these elements, in the same method. Most of those were relaxed by a learned potential and then loosely by DFT, which in a few left the potential's cell as it was.", "In our tests the cohesive energies of 22 transition metals missed by 0.4 eV per atom on average, and a compound carries its elements' errors in proportion.", "The states at the Fermi level are averaged over about 0.1 eV.", "A label such as Ag1 counts that element's sites, in the structure's order.", "The formation energy is relative to fcc Sr (ferromagnetic in r²SCAN, unlike the real metal; the moments lower that metal by about 8 meV per Sr atom), fcc Ca and fcc Ag.", "Our list of phases has no other structure of this formula, so none was compared."], "values": {"formation_energy_eV_per_atom": -0.169, "energy_above_hull_meV_per_atom": 3, "cohesive_energy_eV_per_atom": 2.88, "band_gap_eV": 0.0, "states_at_fermi_level_per_eV_per_atom": 0.35, "unenhanced_sommerfeld_coefficient_mJ_per_K2_per_mol_of_atoms": 0.83, "density_g_per_cm3": 7.88, "volume_Å3_per_atom": 21.18, "magnetic_order": "none", "dimensions_of_bonding": 3, "is_polar": false, "nearest_neighbours_Å": {"Ag–Ag": 2.8, "Ca–Ag": 3.18, "Sr–Ag": 3.29}, "neighbours": {"Sr": "18 Ag at 3.29 to 3.66 Å", "Ca": "18 Ag (6 at 3.18 to 3.23 and 12 at 3.63 to 3.65 Å)", "Ag1": "8 Ag at 2.80 Å and 4 Ca at 3.65 Å [distorted icosahedron]", "Ag2": "8 Ag (4 at 2.83 and 4 at 2.86 Å) and 4 Sr at 3.65 Å [distorted icosahedron]", "Ag3": "9 Ag at 2.80 to 3.25 Å, 2 Ca at 3.23 Å and 1 Sr at 3.30 Å", "Ag4": "9 Ag (6 at 2.81 to 2.86 and 3 at 3.25 to 3.38 Å), 1 Ca at 3.18 Å and 2 Sr at 3.29 Å", "Ag5": "8 Ag at 2.80 to 2.84 Å, 2 Ca at 3.63 Å and 2 Sr at 3.66 Å [distorted icosahedron]"}, "lowest_mixture_of_other_formulas": [{"formula": "SrAg5", "space_group": "P6/mmm", "share_of_atoms": 0.5, "formation_energy_eV_per_atom": -0.181, "structure_is_from": "the Materials Project"}, {"formula": "Ca2Ag7", "space_group": "Cmcm", "share_of_atoms": 0.375, "formation_energy_eV_per_atom": -0.218, "structure_is_from": "the Materials Project"}, {"formula": "Ag", "share_of_atoms": 0.125}], "energy_above_that_mixture_meV_per_atom": 3}, "structure": {"cell": {"a": 4.627, "b": 5.637, "c": 9.746}, "sites": [["Sr", "1a", 0, 0, 0], ["Ca", "1g", 0, 0.5, 0.5], ["Ag", "1d", 0.5, 0, 0.5], ["Ag", "1f", 0.5, 0.5, 0], ["Ag", "2q", 0, 0, 0.3386], ["Ag", "2r", 0, 0.5, 0.1732], ["Ag", "4v", 0.5, 0.2509, 0.2522]], "relaxed_in": "r²SCAN", "before_relaxation": {"source": "a calculated one from the Alexandria database", "space_group": "Pmmm", "cell": {"a": 4.678, "b": 5.688, "c": 9.867}, "sites": [["Sr", "1a", 0, 0, 0], ["Ca", "1g", 0, 0.5, 0.5], ["Ag", "1d", 0.5, 0, 0.5], ["Ag", "1f", 0.5, 0.5, 0], ["Ag", "2q", 0, 0, 0.3393], ["Ag", "2r", 0, 0.5, 0.1726], ["Ag", "4v", 0.5, 0.2511, 0.2525]]}}, "notes_on_the_results": {"notes": ["The relaxed crystal is itself among the listed phases, one from Alexandria.", "No lower state came from starting with parallel spins."]}, "run_times": {"relaxation_and_ground_state": ["The learned potential PET-MAD, first guess at the structure, which DFT may not use (12 atoms): 10 s on 4 vCPUs (Intel Xeon).", "r²SCAN single point, 4 runs (12 atoms): from 14 s (140 k-points, light settings) to 22 s (140 k-points, spin-polarised, light settings) on 4 vCPUs (AMD EPYC), summing to 71 s.", "r²SCAN single point (12 atoms, 360 k-points): 12 s on 16 vCPUs (AMD EPYC).", "r²SCAN relaxation, 2 runs (12 atoms): 10 s (150 k-points, 5 steps) and 21 s (360 k-points, 4 steps) on 16 vCPUs (AMD EPYC).", "r²SCAN single point with band energies (12 atoms, 180 k-points, bands at 170 k-points): 19 s on 16 vCPUs (AMD EPYC).", "Together these used 22 vCPU-minutes."]}}